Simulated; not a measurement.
{"formula": "La5As4Te", "space_group": "Immm", "property": "orbital make-up of the electronic states", "method": {"name": "r²SCAN+rVV10, with Löwdin's projections of the states", "program": "our DFT code", "known_error": "In our tests on 61 crystals, our DFT code and VASP agreed within 0.05 eV on a centre and 1 point on a share nine times in ten, but another choice of orbitals often changes a share by 10 to 60% of itself, and typically moves a centre by 0.1 eV, or by 0.3 for an early metal's d and 0.7 for a metal's p."}, "notes": ["Our DFT code projects the states on free atoms' orbitals, made orthogonal by Löwdin's method, and our own script averages over energy, so counts and shares are approximate.", "A shell's centre is the mean energy of the middle 80% of its filled states, over all its element's atoms, and its marks are the means around their 10% and 90% points. Its count includes its share of the bonds, so a formally empty shell has one too.", "Energies are from the Fermi level, and states are counted down to −12 eV, or −17 for La 5d, As 4s, As 4p, Te 5s and Te 5p. A shell may have gaps between its marks, so its centre is a mean and needn't be a level. Weight in a distant band can pull a mark far out, and the centre too.", "Densities of states are of both spins, and are converged to about 5%, except beside narrow peaks and in dips. Those at the Fermi level are averaged over about 0.1 eV, so beside a steep edge they take in its tail.", "The rest of the states lies in shells that aren't named, such as most elements' outer s, or in no orbital, as between the atoms. Most metals' empty p shells aren't projected on, so their neighbours' counts and shares take in part of that weight.", "The d shell of La is wide enough to take in part of the neighbours' states, so its weight in the filled states and at the Fermi level can be too high.", "The f shell of La is empty in the free atom, so its count is mixed in from other states, and its weight in the filled states and at the Fermi level depends much on the projection.", "These states are calculated without spin–orbit coupling, which would split Te 5p."], "caution": "The crystal's structure or ground state is in some doubt; see the notes after the results.", "values": {"filled_shells": {"La 5d": {"electrons_per_atom": 1.9, "centre_eV": null, "lower_mark_eV": null, "upper_mark_eV": -1.1}, "La 4f": {"electrons_per_atom": 0.2, "centre_eV": -2.04, "lower_mark_eV": -5.0, "upper_mark_eV": -0.9}, "As 4s": {"electrons_per_atom": 1.5, "centre_eV": -10.27, "lower_mark_eV": -10.5, "upper_mark_eV": -10.0}, "As 4p": {"electrons_per_atom": 3.8, "centre_eV": -2.28, "lower_mark_eV": -3.2, "upper_mark_eV": -1.6}, "Te 5s": {"electrons_per_atom": 1.6, "centre_eV": -11.93, "lower_mark_eV": -12.2, "upper_mark_eV": -11.6}, "Te 5p": {"electrons_per_atom": 4.4, "centre_eV": -3.69, "lower_mark_eV": -4.4, "upper_mark_eV": -2.5}}, "states_at_the_fermi_level_per_eV_per_atom": 0.23, "mean_states_per_eV_per_atom_in_ranges_from_the_fermi_level": {"−1.5 to 0 eV": 0.16, "−0.3 to 0 eV": 0.2, "0 to 0.3 eV": 0.28, "0 to 1.5 eV": 0.63}, "shares_at_the_fermi_level_percent": {"La 5d": 76, "As 4p": 9, "La 4f": 9, "Te 5p": 2, "the rest": 3}, "states_at_the_fermi_level_per_eV_per_atom_of_its_element": {"La 5d": 0.36, "La 4f": 0.043, "As 4s": 0.001, "As 4p": 0.055, "Te 5s": 0.001, "Te 5p": 0.036}}, "structure": {"cell": {"a": 4.389, "b": 6.242, "c": 22.085}, "sites": [["La", "2a", 0, 0, 0], ["La", "4i", 0, 0, 0.1989], ["La", "4i", 0, 0, 0.3904], ["As", "4j", 0.5, 0, 0.0992], ["As", "4j", 0.5, 0, 0.2978], ["Te", "2d", 0.5, 0, 0.5]], "relaxed_in": "r²SCAN+rVV10", "starting_structure": "a calculated one from the Alexandria database"}, "ground_state": {"method": "r²SCAN+rVV10", "program": "our DFT code", "energy_above_hull_meV_per_atom": 10, "magnetic_order": "none"}, "notes_on_the_results": {"notes": ["Part of La 5d lies far down, among the s bands, which pull its lower mark down to −8.4 eV, and can pull its centre too, which comes out at −2.87 eV, so neither is given as a value.", "Within 1.5 eV of the Fermi level the density of states, per eV and atom and averaged over about 0.1 eV, is highest (1.23) at the upper end of that range. Within 1.5 eV of the Fermi level it is lowest (0.002) at −0.90 eV.", "The remaining notes are on the crystal's structure and ground state.", "Another structure of this formula, one built by analogy with a form of Th₅As₄Te, in space group C2/m, lies 10 meV per atom below the crystal."]}, "run_times": {"this_property": ["Our DFT code, r²SCAN+rVV10 single point with density of states (10 atoms, 8×8×8 k-mesh, 15×15×15 k-mesh for the density of states): 90 s on 16 vCPUs (AMD EPYC)."]}}